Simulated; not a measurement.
{"formula": "Ca2V3O8", "space_group": "C2/m", "property": "lattice thermal conductivity", "of": {"temperature_K": 600}, "method": {"name": "the phonons' Boltzmann equation with three-phonon, four-phonon and isotope scattering but none by spins, and wave-like tunnelling between branches, on forces from r²SCAN+U", "program": "The DFT code, phono3py 4.13 and FourPhonon 1.3, with our own scripts for the force constants", "known_error": "In our test of r²SCAN near 300 K on 7 crystals with such strongly damped phonons, it was typically a factor of 1.4 from the measured value, and mostly too low. None of those was a metal or a magnet, or held hydrogen."}, "notes": ["The crystal is taken as perfectly ordered, and any mixing of its elements on one kind of site, as in a solid solution, would usually lower the conductivity, and greatly if their masses differ widely.", "The conductivity is a mean over directions, for the perfect lattice as it is at 0 K, whether or not that survives to this temperature.", "The force constants were fitted to the forces in 108 randomly displaced supercells, with Born charges found by perturbation theory with PBEsol+U, on the crystal as relaxed in that, with a U of 2.4 eV on V.", "The forces are those of the ferromagnetic state that was calculated, at 0 K. Heat that the spins carry is left out, and so is their scattering of phonons. That scattering would lower the lattice's part, above all where the spins are disordered. In our test at 300 K, MnF₂, MnO and MnTe, and NiO and Fe₂O₃ with a U, came out at 0.7 to 1.4 times their measured conductivities, but Cr₂O₃ at 3.4 times.", "The strongest bonds set the cubic forces' share, which says little of a loosely held atom.", "The carriers' medians are weighted by the heat that each mode carries, and that of the free path needn't be the product of the other two. These medians follow whichever modes still carry the heat, so more scattering can raise them.", "Branches are counted from the lowest at each wavevector.", "The phonons' mesh has 630 wavevectors, and a listed mode's share of the heat is that of all its equivalent wavevectors together. The modes nearest Γ also stand for the longer waves that the mesh misses, so their shares, and those of the lowest frequencies, depend on the mesh.", "Tunnelling between branches is in the conductivity, and is left out of the shares of the heat and of the medians.", "The grains' walls are taken to scatter every phonon. The values by axis within one grain have the bulk crystal's tunnelling.", "An element's sites are numbered in the order in which the structure lists them.", "The heat capacity and the diffusivity too are the vibrations' alone.", "Wavevectors q are in the reciprocal axes of the conventional cell.", "The remaining notes are on the crystal's structure and ground state.", "r²SCAN+U can choose the wrong magnetic order, or give one to a crystal that really has none.", "A U can give moments to a compound with one d electron that really has none, as it does the metal SrVO₃, and VO₂, whose ions really pair."], "caution": "Some of these results are doubtful; see the notes after them.", "values": {"conductivity_W_per_m_K": 3.2, "conductivity_by_axis_W_per_m_K": {"a": 2.9, "b": 3.1, "c": 3.5}, "principal_conductivities_W_per_m_K": [2.9, 3.1, 3.6], "isotopically_pure_conductivity_W_per_m_K": 3.2, "conductivity_in_100_nm_grains_W_per_m_K": 2.7, "conductivity_by_axis_within_one_100_nm_grain_W_per_m_K": {"a": 2.3, "b": 2.8, "c": 3.1}, "frequency_below_which_heat_is_carried_in_100_nm_grains_cm-1": {"50%": 85, "90%": 266}, "percent_of_heat_by_the_lowest_three_branches_in_100_nm_grains": 76, "lattice_thermal_diffusivity_mm2_per_s": 1.0, "isochoric_heat_capacity_MJ_per_m3_K": 3.18, "heat_carriers": {"median_free_path_nm": 14, "median_speed_km_per_s": 3.8, "median_lifetime_ps": 2.9, "percent_of_heat_capacity_that_carries_half_the_heat": 0.57}, "frequency_below_which_heat_is_carried_cm-1": {"50%": 74, "90%": 234}, "percent_of_heat_by_frequency_cm-1": {"0 to 50": 27, "50 to 100": 42, "100 to 150": 13, "150 to 200": 5, "200 to 250": 4, "250 to 300": 2, "300 to 350": 1, "350 to 400": 1, "over 400": 5}, "percent_of_heat_by_branch": {"1": 24, "2": 30, "3": 26, "4": 2, "5": 1, "6": 1, "7 to 39": 16}, "modes_that_carry_the_most_heat": [{"branch": 3, "at": "q = (1/5, 0, 0)", "equivalent_wavevectors": 2, "frequency_cm-1": 47, "speed_km_per_s": 7.2, "lifetime_ps": 19, "percent_of_heat": 5.2}, {"branch": 3, "at": "q = (0, 0, 1/9)", "equivalent_wavevectors": 2, "frequency_cm-1": 63, "speed_km_per_s": 7.4, "lifetime_ps": 7.0, "percent_of_heat": 2.6}, {"branch": 1, "at": "q = (0, 1/7, 0)", "equivalent_wavevectors": 2, "frequency_cm-1": 24, "speed_km_per_s": 3.1, "lifetime_ps": 34, "percent_of_heat": 2.4}, {"branch": 3, "at": "q = (1/5, 0, −1/9)", "equivalent_wavevectors": 2, "frequency_cm-1": 64, "speed_km_per_s": 7.5, "lifetime_ps": 6.1, "percent_of_heat": 2.3}, {"branch": 2, "at": "q = (1/5, 1/7, 0)", "equivalent_wavevectors": 4, "frequency_cm-1": 41, "speed_km_per_s": 4.2, "lifetime_ps": 11, "percent_of_heat": 2.2}, {"branch": 3, "at": "q = (1/5, 1/7, 0)", "equivalent_wavevectors": 4, "frequency_cm-1": 71, "speed_km_per_s": 7.0, "lifetime_ps": 3.6, "percent_of_heat": 2.0}, {"branch": 2, "at": "q = (0, 1/7, 1/9)", "equivalent_wavevectors": 4, "frequency_cm-1": 43, "speed_km_per_s": 3.9, "lifetime_ps": 11, "percent_of_heat": 1.9}, {"branch": 1, "at": "q = (1/5, 0, 0)", "equivalent_wavevectors": 2, "frequency_cm-1": 22, "speed_km_per_s": 3.5, "lifetime_ps": 26, "percent_of_heat": 1.6}], "heat_capacity_weighted_anharmonic_linewidth_percent_of_frequency": 7.6, "cubic_forces_at_classical_thermal_displacements_percent_of_harmonic": 21, "four_phonon_percent_of_heat_carrying_phonons_scattering": 9, "tunnelling_percent_of_conductivity": 26}, "structure": {"cell": {"a": 11.136, "b": 6.189, "c": 4.872, "beta": 111.26}, "sites": [["Ca", "4i", 0.2758, 0, 0.8403], ["V", "2a", 0, 0, 0], ["V", "4h", 0, 0.2707, 0.5], ["O", "4i", 0.0996, 0, 0.3934], ["O", "4i", 0.3975, 0, 0.5455], ["O", "8j", 0.1039, 0.2183, 0.8866]], "relaxed_in": "r²SCAN+U (U = 1 eV on V)", "starting_structure": "a calculated one from the Materials Project"}, "ground_state": {"method": "r²SCAN+U", "program": "dft", "energy_above_hull_meV_per_atom": 23, "magnetic_order": "ferromagnetic", "kind_of_order_is_decided_in_this_method": false}, "notes_on_the_results": {"notes": ["The direction of the lowest principal value lies 1° from a.", "The conductivity would be 8% higher without four-phonon scattering, and unchanged in the relaxation-time approximation.", "Our own correction for the longest sound waves, which phono3py's mesh samples poorly, gives 11% of the conductivity.", "Tunnelling isn't calculated again for the mean values without four-phonon scattering, with one isotope of each element and in grains, but is held at 0.84 W/(m K).", "By the fitted force constants, the lowest optical mode at Γ is 156 cm⁻¹, moving the atoms mostly along a, with 81% of its kinetic energy on V (54% on V1 and 28% on V2) and 12% on O; and the lowest mode of the waves that double the cell, at q = (1/2, 1/2, 1/2), is 70 cm⁻¹, with 43% of its kinetic energy on V (23% on V1 and 21% on V2), 36% on O (19% on O2 and 16% on O3) and 21% on Ca.", "At 600 K its phonons are strongly damped. Heat then also shifts their frequencies, which is left out, and can change the value by a third or more.", "A separate calculation of its harmonic spectrum, by frozen waves, found no imaginary mode at its own wavevectors.", "The remaining notes are on the crystal's structure and ground state.", "The magnetic order is undecided, since the lowest states are too close to rank with confidence.", "The gap depends on the order: in r²SCAN+U and on the same k-points, another state, with opposed spins and no net moment, has a gap that is 0.08 eV wider."]}, "run_times": {"this_property": ["Drawing of randomly displaced supercells: 3 s on 4 vCPUs (AMD EPYC).", "r²SCAN+U single point, 112 runs (spin-polarised): from 20 s (39 atoms, 18 k-points) to 2.7 min (65 atoms, 9 k-points) on 16 vCPUs, summing to 80 min.", "PBEsol+U single point, 4 runs (13 atoms, spin-polarised): from 7 s (60 k-points) to 8 s (32 k-points, light settings) on 4 vCPUs (AMD EPYC), summing to 31 s.", "PBEsol+U single point, 2 runs (13 atoms, spin-polarised): 10 s (252 k-points) and 11 s (256 k-points) on 16 vCPUs (AMD EPYC).", "PBEsol+U search for the lowest filling of the orbitals, 2 runs (13 atoms, 24 k-points, spin-polarised, light settings): 5 to 34 s each on 4 vCPUs (AMD EPYC).", "PBEsol+U relaxation (13 atoms, 135 k-points, spin-polarised, 6 steps): 13 s on 16 vCPUs (AMD EPYC).", "PBEsol+U single point with band energies, 3 runs (13 atoms, 252 k-points, spin-polarised): from 10 s (bands at 59 k-points) to 20 s (bands at 262 k-points) on 16 vCPUs (AMD EPYC), summing to 42 s.", "PBEsol+U DFPT permittivity and Born charges with their ground state (13 atoms, 135 k-points, 240-point k-mesh for the field's response in a reduced basis, 720-point k-mesh for the sum of the electric susceptibility, spin-polarised): 4.8 min on 16 vCPUs (AMD EPYC).", "phono3py and FourPhonon, phonon Boltzmann transport with three-phonon scattering and randomly sampled four-phonon processes, after a fit of force constants to given forces (13 atoms, 630 three-phonon q-points): 5.6 min on 16 vCPUs (AMD EPYC).", "Together these used 25 vCPU-hours."]}}